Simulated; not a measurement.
{"formula": "SrScHfPt2", "space_group": "I-4m2", "property": "electric field gradients and quadrupole couplings", "method": {"name": "r²SCAN", "program": "dft", "known_error": "These runs use's own PAW data, which differ from the ground state's."}, "notes": ["The gradients are for atoms at rest. Vzz is the tensor's principal value of largest size. A coupling is the size of eQVzz/h, for the isotope's tabulated quadrupole moment Q (Stone, IAEA, INDC(NDS)-0833, 2021).", "Spin–orbit coupling is left out, which can move the gradients at and beside Hf and Pt. In our tests it moved some heavy elements' by next to nothing, and Bi's in Bi₂Se₃ by over half.", "We haven't compared a gradient at Pt with measurement, so the known error doesn't cover it."], "caution": "Some of these results are doubtful; see the notes after them.", "values": {"sites": {"Sr": {"Vzz_1e21_V_per_m2": 4.72, "asymmetry": 0.0, "isotope": "87Sr", "quadrupole_coupling_size_MHz": 34.8, "highest_NQR_line_MHz": 5.8}, "Sc": {"Vzz_1e21_V_per_m2": 3.88, "asymmetry": 0.0, "isotope": "45Sc", "quadrupole_coupling_size_MHz": 20.6, "highest_NQR_line_MHz": 4.42}, "Hf": {"Vzz_1e21_V_per_m2": 18.1, "asymmetry": 0.0, "isotope": "177Hf", "quadrupole_coupling_size_MHz": 1475, "highest_NQR_line_MHz": 316}, "Pt": {"Vzz_1e21_V_per_m2": -22.6, "asymmetry": 0.24, "Vzz_axis": "along c (towards a neighbouring Pt)"}}}, "structure": {"cell": {"a": 4.573, "c": 11.154}, "sites": [["Sr", "2a", 0, 0, 0], ["Sc", "2c", 0, 0.5, 0.25], ["Hf", "2d", 0, 0.5, 0.75], ["Pt", "4e", 0, 0, 0.3788]], "relaxed_in": "r²SCAN", "starting_structure": "a calculated one from the Alexandria database"}, "ground_state": {"method": "r²SCAN", "program": "dft", "energy_above_hull_meV_per_atom": 49, "magnetic_order": "none"}, "notes_on_the_results": {"notes": ["By Löwdin's projections in the DFT code, Pt's d orbitals hold 8.92 electrons, and dxy + dx²−y² − (dxz + dyz)/2 − dz² is +0.03, with z along the axis of Vzz. These counts move charge from anions to cations, so they compare only between sites with like neighbours, and to about 0.03 electron. A positive imbalance makes Vzz more positive, but uneven p orbitals, which aren't counted, often outweigh it.", "The gradient at Pt is what is left of large parts that cancel.", "At Sr, Sc and Hf, a coarser mesh of k-points may change the gradient by up to a quarter, or by 0.04 × 10²¹ V/m² where it is small."]}, "run_times": {"this_property": ["r²SCAN single point with electric field gradients (5 atoms, 3,888 k-points): 4.5 min on 4 vCPUs (Intel Xeon).", "r²SCAN single point with electric field gradients on a coarser k-mesh as a check (5 atoms, 1,600 k-points): 77 s on 4 vCPUs (Intel Xeon).", "r²SCAN single point (5 atoms, 864 k-points): 26 s on 4 vCPUs (AMD EPYC).", "Together these used 25 vCPU-minutes."]}}